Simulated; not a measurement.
{"series": "The residual resistivity of amorphous Ni–Al–N with Ni:Al about 4:1", "what_changes": "the share of N", "about": "These values are gathered from the members' own records, and the series may have further members that aren't given here. A pair of members is compared in the methods that have both. The methods disagree on it if two put it in opposite orders, each by more than any stated margin, and it's otherwise too close to tell if one is within that margin. Signs are counted likewise. A percentage is null where the mean size is within the margin. Agreement between methods doesn't show that they're right.", "quantities": [{"quantity": "the residual resistivity, in µΩ·cm", "methods_and_checks": ["The Kubo–Greenwood formula on plane-wave DFT in VASP, with our own extrapolation from an added scattering rate η to none, in three glasses of about 140 atoms that a learned potential quenched, with their atoms at rest after relaxations by a learned potential and then PBEsol. The cells' scatter leaves a value unsure by several per cent or more, in all the methods alike, so close members' order is unsure. We haven't tested the size of the glass's cell, or the speed of its quench. This method missed its lab check on glasses. r²SCAN (or PBEsol, for one with moments) was off by a factor of 1.5 on average, where our limit for passing is 1.35, against the measured resistivities of 14 amorphous alloys of transition metals with Si, Al or N. It was too low for 12 of them, and sevenfold too low for the richest in Si. It also put two of Ti with Si in the wrong order, among three pairs that differ only in composition. All were of two elements, only one had N, and none had Cu, Ru, Rh, Ir, B, C, O or two transition metals."], "members": [{"member": "10.0 at.% N", "note": "Its moments began parallel, and its electrons' spins never flip. Unaligned moments or spin–orbit coupling could raise the value. r²SCAN tends to overestimate metals' moments. A glass began to crystallise in its first quench, and was cooled again faster.", "PBEsol": 125.0, "r²SCAN": 131.0, "LDA": 125.0}, {"member": "25.0 at.% N", "note": "Its moments began parallel, and its electrons' spins never flip. Unaligned moments or spin–orbit coupling could raise the value. r²SCAN tends to overestimate metals' moments. Up to 4 of a cell's light atoms ended within 1.6 Å of another, and so are bonded to each other.", "PBEsol": 217.0, "r²SCAN": 227.0, "LDA": 217.0}, {"member": "40.0 at.% N", "note": "Its moments began parallel, and its electrons' spins never flip. Unaligned moments or spin–orbit coupling could raise the value. r²SCAN tends to overestimate metals' moments. Above about 300 µΩ·cm, localisation and the functionals' too small gaps matter, so the true value may be far higher. Up to 20 of a cell's light atoms ended within 1.6 Å of another, and so are bonded to each other. Over a quarter of a cell's N has paired, some as closely as in N₂, so it is partly a metal with trapped molecules. Its elements have begun to part, on the scale of the whole cell, so the value may depend on the cell's size. A relaxation stopped early, with forces of up to 0.33 eV/Å and pressures of up to 0.3 GPa.", "PBEsol": 318.0, "r²SCAN": 359.0, "LDA": 317.0}], "agreement": {"margin": 10.0, "all methods": {"on_each_member's_sign": {"agree": 3, "disagree": 0}, "on_each_pair's_order": {"agree": 3, "disagree": 0}}, "r²SCAN against PBEsol": {"on_each_member's_sign": {"agree": 3, "disagree": 0}, "on_each_pair's_order": {"agree": 3, "disagree": 0}, "mean_difference": 19.0, "mean_absolute_difference_as_percent_of_the_mean_size": 8.6, "mean_absolute_difference_in_changes_between_members_as_percent_of_their_mean_size": 18.1}, "LDA against PBEsol": {"on_each_member's_sign": {"agree": 3, "disagree": 0}, "on_each_pair's_order": {"agree": 3, "disagree": 0}, "mean_difference": -0.333, "mean_absolute_difference_as_percent_of_the_mean_size": 0.2, "mean_absolute_difference_in_changes_between_members_as_percent_of_their_mean_size": 0.5}}}]}